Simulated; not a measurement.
{"formula": "K2Ta2O3F6", "space_group": "Pnma", "property": "spin–orbit splittings at the band edges", "method": {"name": "r²SCAN with spin–orbit coupling", "program": "dft", "known_error": "In our tests on 11 semiconductors with no atom heavier than tellurium, r²SCAN's split-off energies were typically 5% under the measured ones (in Carrier and Wei, arXiv:cond-mat/0403409), while its gaps are usually too narrow, and its spin splittings have had only one test against measurement (Sakano et al., arXiv:1205.3005)."}, "notes": ["The bands, and so the gap, were made self-consistent with spin–orbit coupling, with no atom moved.", "The crystal has an inversion, which with time reversal keeps every level twofold, so no band's spins are split.", "Coordinates of k are in the reciprocal axes of the conventional cell.", "The remaining notes are on the crystal's structure and ground state.", "In a wide-gap oxide of Ti, V, Nb, Ta, Mo or W, the gap in r²SCAN is typically 0 to 15% below the measured edge of absorption, by our tests.", "With spin–orbit coupling a gap in r²SCAN is usually too narrow, so it needn't be nearer the real one than the gap without."], "caution": "The crystal's structure or ground state is in some doubt; see the notes after the results.", "values": {"r²SCAN_gap_without_the_coupling_eV": 4.53, "r²SCAN_gap_with_the_coupling_eV": 4.41, "valence_top_at": "near k = (0.33, 0, 0)", "conduction_bottom_at": "Γ", "valence_spin_splitting_meV": 0, "valence_spin_splitting_coefficient_α_eV_Å": 0, "conduction_spin_splitting_meV": 0, "conduction_spin_splitting_coefficient_α_eV_Å": 0}, "structure": {"cell": {"a": 10.192, "b": 5.598, "c": 14.405}, "sites": [["K", "4c", 0.0615, 0.25, 0.0985], ["K", "4c", 0.2551, 0.25, 0.7906], ["Ta", "4c", 0.2198, 0.25, 0.5081], ["Ta", "4c", 0.4348, 0.25, 0.1507], ["O", "4c", 0.1063, 0.25, 0.4025], ["O", "8d", 0.1337, -0.0011, 0.573], ["F", "4c", 0.2655, 0.25, 0.2187], ["F", "4c", 0.3573, 0.25, 0.6051], ["F", "8d", 0.0132, 0.5124, 0.7436], ["F", "8d", 0.1634, 0.5142, 0.9471]], "relaxed_in": "r²SCAN", "starting_structure": "a measured one from the Crystallography Open Database"}, "ground_state": {"method": "r²SCAN", "program": "dft", "energy_above_hull_meV_per_atom": 0, "magnetic_order": "none"}, "notes_on_the_results": {"notes": ["Without the coupling, neither edge is a threefold level that lies clear of the other bands, so no split-off energy is given.", "The remaining notes are on the crystal's structure and ground state.", "The ground state's band edges weren't searched for again with spin–orbit coupling, so its gap with that may be too wide."]}, "run_times": {"this_property": ["r²SCAN+SOC single point with band energies (52 atoms, 12 k-points, with a search for the band edges over many further k-points): 52 s on 16 vCPUs (AMD EPYC)."]}}